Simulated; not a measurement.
{"formula": "Ca5Ni2As", "space_group": "I4/mcm", "property": "relaxed structure and formation energy", "method": {"name": "r²SCAN", "program": "dft", "known_error": "On alloys and other crystals with few anions or none in our tests, it missed measured formation enthalpies by 0.05 eV per atom and volumes by 1.5% on average. Its competing phases and elements may have used any of our builds. Put on one zero, their energies agreed within 0.13 meV per atom in nine of ten, but about one magnetic run in fifty ended in another state."}, "notes": ["A learned potential took the relaxation's first steps, and DFT finished it. No distortion of lower symmetry was looked for, except any that an order of spins or orbitals brings, so the crystal may be unstable against one.", "The hull is built from a list of measured and predicted phases of these elements, in the same method. Most of those were relaxed by a learned potential and then loosely by DFT, which in a few left the potential's cell as it was.", "In our tests the cohesive energies of 22 transition metals missed by 0.4 eV per atom on average, and a compound carries its elements' errors in proportion.", "The states at the Fermi level are averaged over about 0.1 eV.", "A label such as Ca1 counts that element's sites, in the structure's order.", "The formation energy is relative to fcc Ca, ferromagnetic fcc Ni and black As (not its usual form).", "Our list of phases has no other structure of this formula, so none was compared."], "structure": {"cell": {"a": 7.484, "c": 14.381}, "sites": [["Ca", "4c", 0, 0, 0], ["Ca", "16l", 0.1774, 0.6774, 0.1401], ["Ni", "8h", 0.3938, 0.8938, 0], ["As", "4a", 0, 0, 0.25]], "relaxed_in": "r²SCAN", "before_relaxation": {"source": "a calculated one, made by putting other elements into a structure from the Materials Project or the Crystallography Open Database and relaxing it with the learned potential PET-OMat", "space_group": "I4/mcm", "cell": {"a": 7.53, "c": 14.284}, "sites": [["Ca", "4c", 0, 0, 0], ["Ca", "16l", 0.1751, 0.6751, 0.1398], ["Ni", "8h", 0.3912, 0.8912, 0], ["As", "4a", 0, 0, 0.25]]}}, "values": {"formation_energy_eV_per_atom": -0.432, "energy_above_hull_meV_per_atom": 69, "cohesive_energy_eV_per_atom": 3.26, "band_gap_eV": 0.0, "states_at_fermi_level_per_eV_per_atom": 0.36, "unenhanced_sommerfeld_coefficient_mJ_per_K2_per_mol_of_atoms": 0.85, "density_g_per_cm3": 3.24, "volume_Å3_per_atom": 25.17, "magnetic_order": "none", "dimensions_of_bonding": 3, "is_polar": false, "nearest_neighbours_Å": {"Ni–Ni": 2.25, "Ca–Ni": 2.97, "Ca–As": 3.18}, "neighbours": {"Ca1": "4 Ni at 3.05 Å, 8 Ca at 3.41 Å and 2 As at 3.60 Å", "Ca2": "3 Ni (2 at 2.97 and 1 at 3.05 Å), 2 As at 3.18 Å and 4 Ca (2 at 3.41, 1 at 3.52 and 1 at 3.76 Å)", "Ni": "1 Ni at 2.25 Å and 8 Ca (4 at 2.97 and 4 at 3.05 Å)", "As": "10 Ca (8 at 3.18 and 2 at 3.60 Å)"}, "lowest_mixture_of_other_formulas": [{"formula": "Ca3Ni2", "space_group": "C2/m", "share_of_atoms": 0.625, "formation_energy_eV_per_atom": -0.102, "structure_is_from": "our own calculations"}, {"formula": "Ca5As3", "space_group": "P6_3/mcm", "share_of_atoms": 0.333, "formation_energy_eV_per_atom": -1.312, "structure_is_from": "the Materials Project"}, {"formula": "Ca", "share_of_atoms": 0.042}], "energy_above_that_mixture_meV_per_atom": 69}, "notes_on_the_results": {"notes": ["No lower state came from starting with parallel spins."]}, "run_times": {"relaxation_and_ground_state": ["The learned potential PET-OMat, first guess at the structure, which DFT may not use (16 atoms): 8 s on 4 vCPUs (Intel Xeon).", "r²SCAN single point, 5 runs (16 atoms): from 11 s (75 k-points, light settings) to 41 s (245 k-points) on 4 vCPUs (Intel Xeon), summing to 2.1 min.", "r²SCAN relaxation (16 atoms, 5×5×5 k-mesh, 4 steps): 9 s on 16 vCPUs (AMD EPYC).", "r²SCAN single point with band energies (16 atoms, 147 k-points, bands at 70 k-points): 45 s on 4 vCPUs (Intel Xeon 6975P-C).", "Together these used 14 vCPU-minutes."]}}